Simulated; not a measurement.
{"film": "amorphous In–Sb oxide (In:Sb = 5:1)", "defect": "one added H", "series": "Added H atoms in amorphous In–Sb oxide (In:Sb = 5:1), from site to site", "method": "Plane-wave PAW DFT in our DFT code, at the one k-point (¼, ¼, ¼) and at the film's own fixed lattice. r²SCAN found the structures, with the middle of a smooth cutoff at 330 eV in the searches and then at 540 eV. HSE06, DD-PBE0 and HISS are single points at those structures, at 510 eV. DD-PBE0 has 1/ε∞ = 0.25 of exact exchange, by the film's calculated ε∞, and HISS is a double range-separated hybrid. An even number of electrons was relaxed without spin, and then tested for a lower magnetic state in r²SCAN, but in the hybrids only at saddles with a narrow gap. \"HSE06, relaxed\" is no single point, but has each structure converged again in HSE06. At each charge DFT relaxed starting structures about the site, and for a full shell that stayed there a learned potential proposed more. The lowest form at the site was taken, which needn't be the lowest in the cell. Where hops were searched, it then settled, step by step, into any lower minimum that it reaches with its electrons kept, either over less than 0.2 eV or, if that minimum is no hop away, by a way no higher than its lowest hop. Values are for the settled form unless they say otherwise. H was searched throughout one sphere, of radius 3.5 Å about an O, so its forms lie at different places. At +1 it's a hydroxyl. At −1 it was searched as H⁻ on metal, and separately as a hydroxyl beside two electrons that metals trap within 4.2 Å of the H, and a level takes the lower of those in each method unless it says otherwise. That second search mostly began by drawing two metals together as the O between them made way, or by making room for a lone pair on any Sn, Sb or Ge. It had no learned potential, hops or settling, so how fast its form arises is unknown, and charge 0 wasn't started from it. A hop moves an O or H by over 1.5 Å to another site, or changes what an H is bonded to. It keeps any trapped electrons at every minimum and saddle on its way, and in r²SCAN has a barrier back of at least 0.15 eV. Its barrier is r²SCAN's highest saddle over the start, with no zero-point energy or correction for images. Where it has several, those within 0.1 eV of that one were tested too, and some lower ones, as where its prefactor is large. Its rate adds the waiting time over any of them that lengthens the wait by a quarter or more in some method. An untested one may still be the slowest. A rate is along that one way, and counts no time in any minimum but the start. A hop's end may fall further. A single hop may be undone, so these aren't the activation energies of diffusion. Climbing-image nudged elastic bands (NEBs) ran towards the likeliest neighbouring minima. A saddle was sought at each hump, and any that converged was relaxed down both sides, until saddles, or NEBs with no hump, joined the two ends, or a few rounds had run. The lowest hops found are given, with each sort of end in turn. Rates are from harmonic transition-state theory with quantum modes and no thermal expansion, times Skodje and Truhlar's tunnelling factor for a parabolic barrier. A prefactor is one saddle's rate divided by exp(−barrier/kT), so it includes the zero-point energy, which the barrier leaves out. Every method's rate has r²SCAN's prefactor, in which any other mode within 15 cm⁻¹ of zero counts as 15. The modes are the whole cell's, at the lower cutoff. Structures and charges are r²SCAN's. A metal counts as bonded to O and to H within 2.65 and 2.45 Å for In and 2.55 and 2.25 Å for Sb. A bond to O is broken or made if it passes that by 0.15 Å on both sides. Coordinates are in Å from the O, the vacant site, the H or the middle of two H.", "film's_making": "The film is modelled by 6 cubic and periodic cells of 160 atoms, with no surface and no hydrogen of their own. They're fully oxidised (In at +3, Sb at +5), so no cation dopes them, and they have no carriers. A learned potential cooled each from a melt, at 30 K/ps from 1,900 to 700 K, at no pressure. Its cations began mixed at random, and cells so small can't show whether they would separate. 4 more of this film's cells were dropped for an O–O bond. r²SCAN relaxed the cells to zero pressure, though a cube keeps a shear stress, mostly of 1 to 2 GPa, and aged them: it put a vacancy (neutral, and +2) or a proton at each O, or a hydride beside each metal atom, relaxed, undid that and relaxed again, and kept forms that were over 0.04 eV lower with no O–O or metal–metal bond. A wider search can still find lower ones. A sputtered or ALD film isn't made so, and its structure may differ.", "known_errors": "A random sample of defects was repeated, across some tens of amorphous oxides of In or Sn with various other cations. At the same structures, 55 r²SCAN barriers differed in VASP by 0.04 eV (root mean square; 5% of their mean). Against the RPA at the same structures, 227 barriers differed by 14% of their mean in r²SCAN, 8% in HSE06, 7% in DD-PBE0 and 18% in HISS (root mean squares). On average r²SCAN's were 7% lower, and HISS's 7% higher. The following tests are of the same methods in amorphous In–Ga–Zn oxides, and not in this film. At 34 sites r²SCAN's search was repeated with twice the effort and another seed. Of their 50 lowest barriers, 37 stayed within 0.05 eV. The rest moved by a median of 24%, and three several-fold, mostly as the defect began in another form. At the full cutoff and with opposite finite differences, 12 hops' r²SCAN prefactors moved by 0.08 of a decade (root mean square; 20%), but the harmonic approximation itself wasn't tested. Converged again in cells eight times as large, in r²SCAN at the lower cutoff, 61 barriers moved by 0.10 eV (root mean square; 12% of their mean), and most where the defect rearranges the film widely. Nine more had saddles whose filled level lay over r²SCAN's conduction edge or within 0.3 eV of it, and at least four of those ionised. Even with their electrons kept at the defect, the nine fell by 25% on average (17% in HSE06 at those structures), and two by over 75%. ", "lab_check": "Nothing that this method gives for defects in this film has been checked against measurements. Against six measured amorphous oxides with Sn or Mg, HSE06's gaps were on average 31% too narrow, and HISS's and DD-PBE0's 12 and 15% off (root mean squares). What follows is of the same method in oxides of In, Ga and Zn alone. We found no measurement of single hops in a film, or of H⁻'s, so only H⁺'s long-range diffusion was tested. For H⁺ in crystalline In₂O₃, HSE06's diffusivity at 450 °C was 6 times the measured one, within our bar of 30 times, but its activation energy was 44% (0.21 eV) too high, which misses our bar of 25%. In amorphous InGaZnO₄, HSE06's diffusivity (a geometric mean of eight cells) was off from four measured ones by a factor of 12 (from the logarithms' root mean square), within the bar of 30, being about 12 times too low at 100 °C and 19 times too high at 400. Its activation energy was 54% (0.44 eV) over the slope through those four, which misses the bar of 25%, and the other methods' were 46 to 68% over. The search was widened after the first comparison, in which HSE06 had a factor of 14 and 61%. The four are from one study, by way of a later paper's figure, of films rich in H whose ratio we took to be 1:1:1, and don't lie on one line: deuterium's slope up to 200 °C is 0.89 eV, and H's from 300 °C is 1.29. In crystalline ZnO, where we set no bar as measured slopes disagree, HSE06's diffusivity at 300 °C was about 85 times two measured ones, which traps may lower. Models of films' anneals and transistors' drift that were built on like calculations have missed their tests against measurements.", "cell": {"atoms": "In50 Sb10 O100", "side_Å": 12.85, "film's_density_g/cm³": 6.74}, "site": "cell 1, site 126, an O that was chosen at random, apart from its cell's others", "charges": [{"charge": "+1", "start": {"hydrogen_is": "a hydroxyl", "hydrogen": [{"nearest_O_Å": 1.009, "next_O_Å": 1.57, "between_those_O_Å": 2.57, "nearest_O's_metals": "In at 2.18 Å (5 O), In at 2.19 Å (5 O), In at 2.40 Å (6 O)", "Bader_charge_e": 0.62}]}, "search": "16 relaxations at neighbouring places, 39 NEBs and 50 saddles", "hops": [{"hop": "the proton moves to another O", "saddles_on_the_way": 1, "H_moves_Å": [1.9], "film's_change": {"furthest_move": "In by 0.33 Å"}, "saddle": {"its_unstable_mode_moves_most": "H", "hydrogen": [{"nearest_O_Å": 1.209, "next_O_Å": 1.26, "between_those_O_Å": 2.47, "nearest_O's_metals": "Sb at 2.14 Å (6 O), Sb at 2.24 Å (6 O), In at 2.42 Å (6 O)", "Bader_charge_e": 0.6}], "atoms_within_3.5_Å_of_the_moving_H_xyz": "H 0.00 0.00 0.00; O -0.04 -0.83 0.87; O 0.14 0.82 -0.95; O -0.02 -1.94 -1.47; In 1.79 -1.65 -0.48; In 1.74 1.80 0.21; In -1.94 1.03 -1.31; Sb -1.39 -2.22 -0.04; O -2.59 -0.78 -0.54; O 1.56 1.14 2.13; Sb 0.13 0.04 2.93; O 2.93 0.06 -0.31; O -1.61 0.77 2.51; O -2.17 2.59 0.01", "imaginary_wavenumber_cm⁻¹": 968}, "end": {"hydrogen_is": "a hydroxyl", "hydrogen": [{"nearest_O_Å": 0.984, "next_O_Å": 1.88, "between_those_O_Å": 2.81, "nearest_O's_metals": "Sb at 2.19 Å (6 O), Sb at 2.29 Å (6 O), In at 2.49 Å (6 O)", "Bader_charge_e": 0.58}]}, "end_over_the_start_eV": {"r²SCAN": 0.52, "HSE06": 0.51, "DD-PBE0": 0.51, "HISS": 0.5, "HSE06, relaxed": 0.51}, "barrier_eV": {"r²SCAN": 0.74, "HSE06": 0.8, "DD-PBE0": 0.8, "HISS": 0.88, "HSE06, relaxed": 0.8}, "barrier's_range_across_methods": {"eV": 0.14, "percent_of_their_mean": 17}, "zero-point_change_eV": -0.12, "rates": {"100 °C": {"prefactor_THz": 420.0, "log10_of_the_rate_per_second": {"r²SCAN": 4.6, "HSE06": 3.8, "DD-PBE0": 3.8, "HISS": 2.7, "HSE06, relaxed": 3.9}, "range_in_decades": 1.9, "H's_rate_over_D's": 4.0}, "250 °C": {"prefactor_THz": 140.0, "log10_of_the_rate_per_second": {"r²SCAN": 7.0, "HSE06": 6.4, "DD-PBE0": 6.4, "HISS": 5.6, "HSE06, relaxed": 6.5}, "range_in_decades": 1.4, "H's_rate_over_D's": 2.6}, "400 °C": {"prefactor_THz": 78.0, "log10_of_the_rate_per_second": {"r²SCAN": 8.3, "HSE06": 7.9, "DD-PBE0": 7.9, "HISS": 7.3, "HSE06, relaxed": 7.9}, "range_in_decades": 1.1, "H's_rate_over_D's": 2.1}}}, {"hop": "the proton moves to another O", "saddles_on_the_way": 1, "H_moves_Å": [2.3], "film's_change": {"furthest_move": "O by 0.53 Å", "move_over_0.5_Å": "1 O"}, "saddle": {"its_unstable_mode_moves_most": "H", "hydrogen": [{"nearest_O_Å": 1.197, "next_O_Å": 1.27, "between_those_O_Å": 2.41, "nearest_O's_metals": "In at 2.10 Å (5 O), In at 2.15 Å (6 O), In at 2.28 Å (6 O)", "Bader_charge_e": 0.59}], "atoms_within_3.5_Å_of_the_moving_H_xyz": "H 0.00 0.00 0.00; O 1.04 -0.24 0.55; O -1.13 0.57 -0.14; In 0.14 1.66 1.45; In 0.10 -2.06 1.04; In -0.60 1.56 -1.93; O -1.58 -2.19 -0.18; O 1.19 -1.54 -1.92; O 0.15 2.84 -0.32; In 2.95 -0.33 -0.42; O -1.58 -1.32 2.30; O 2.62 1.78 -0.89; O 0.04 0.74 3.25; In -3.31 0.65 -0.10", "imaginary_wavenumber_cm⁻¹": 1088}, "end": {"hydrogen_is": "a hydroxyl", "hydrogen": [{"nearest_O_Å": 1.009, "next_O_Å": 1.65, "between_those_O_Å": 2.58, "nearest_O's_metals": "In at 2.14 Å (5 O), In at 2.15 Å (5 O), In at 2.42 Å (6 O)", "Bader_charge_e": 0.61}]}, "end_over_the_start_eV": {"r²SCAN": 0.77, "HSE06": 0.74, "DD-PBE0": 0.74, "HISS": 0.75, "HSE06, relaxed": 0.72}, "barrier_eV": {"r²SCAN": 1.19, "HSE06": 1.21, "DD-PBE0": 1.22, "HISS": 1.3, "HSE06, relaxed": 1.21}, "barrier's_range_across_methods": {"eV": 0.11, "percent_of_their_mean": 9}, "zero-point_change_eV": -0.11, "rates": {"100 °C": {"prefactor_THz": 410.0, "log10_of_the_rate_per_second": {"r²SCAN": -1.4, "HSE06": -1.8, "DD-PBE0": -1.9, "HISS": -2.9, "HSE06, relaxed": -1.8}, "range_in_decades": 1.5, "H's_rate_over_D's": 4.8}, "250 °C": {"prefactor_THz": 110.0, "log10_of_the_rate_per_second": {"r²SCAN": 2.6, "HSE06": 2.4, "DD-PBE0": 2.3, "HISS": 1.6, "HSE06, relaxed": 2.4}, "range_in_decades": 1.1, "H's_rate_over_D's": 2.8}, "400 °C": {"prefactor_THz": 64.0, "log10_of_the_rate_per_second": {"r²SCAN": 4.9, "HSE06": 4.7, "DD-PBE0": 4.7, "HISS": 4.1, "HSE06, relaxed": 4.7}, "range_in_decades": 0.8, "H's_rate_over_D's": 2.2}}}, {"hop": "the proton moves to another O", "saddles_on_the_way": 1, "H_moves_Å": [2.51], "film's_change": {"furthest_move": "O by 0.49 Å"}, "saddle": {"its_unstable_mode_moves_most": "H", "hydrogen": [{"nearest_O_Å": 1.215, "next_O_Å": 1.28, "between_those_O_Å": 2.48, "nearest_O's_metals": "In at 2.16 Å (5 O), In at 2.20 Å (6 O), Sb at 2.20 Å (6 O)", "Bader_charge_e": 0.6}], "atoms_within_3.5_Å_of_the_moving_H_xyz": "H 0.00 0.00 0.00; O -0.92 -0.38 0.70; O 1.08 0.16 -0.66; In 0.67 -0.15 2.15; In 0.03 -0.06 -2.48; O 1.21 -1.95 1.01; In -1.42 -2.20 -0.44; O -0.90 2.43 0.88; Sb 2.15 -1.63 -0.65; O -2.05 -0.47 -1.85; O 0.50 -2.19 -1.69; O 1.80 1.55 1.94; O -0.63 1.95 -2.54; In -0.15 3.27 -0.87; Sb -2.44 -0.66 2.27; O -1.10 0.50 3.27", "imaginary_wavenumber_cm⁻¹": 1165}, "end": {"hydrogen_is": "a hydroxyl", "hydrogen": [{"nearest_O_Å": 0.991, "next_O_Å": 1.77, "between_those_O_Å": 2.71, "nearest_O's_metals": "Sb at 2.11 Å (6 O), In at 2.15 Å (6 O)", "Bader_charge_e": 0.61}]}, "end_over_the_start_eV": {"r²SCAN": 0.65, "HSE06": 0.6, "DD-PBE0": 0.6, "HISS": 0.57, "HSE06, relaxed": 0.58}, "barrier_eV": {"r²SCAN": 1.31, "HSE06": 1.34, "DD-PBE0": 1.35, "HISS": 1.43, "HSE06, relaxed": 1.33}, "barrier's_range_across_methods": {"eV": 0.12, "percent_of_their_mean": 9}, "zero-point_change_eV": -0.13, "rates": {"100 °C": {"prefactor_THz": 2700.0, "log10_of_the_rate_per_second": {"r²SCAN": -2.3, "HSE06": -2.7, "DD-PBE0": -2.7, "HISS": -3.9, "HSE06, relaxed": -2.5}, "range_in_decades": 1.6, "H's_rate_over_D's": 5.7}, "250 °C": {"prefactor_THz": 620.0, "log10_of_the_rate_per_second": {"r²SCAN": 2.2, "HSE06": 1.9, "DD-PBE0": 1.8, "HISS": 1.0, "HSE06, relaxed": 2.0}, "range_in_decades": 1.2, "H's_rate_over_D's": 3.0}, "400 °C": {"prefactor_THz": 330.0, "log10_of_the_rate_per_second": {"r²SCAN": 4.7, "HSE06": 4.5, "DD-PBE0": 4.4, "HISS": 3.8, "HSE06, relaxed": 4.6}, "range_in_decades": 0.9, "H's_rate_over_D's": 2.3}}}]}, {"charge": "−1", "start": {"hydrogen_is": "H on metal", "hydrogen": [{"nearest_O_Å": 2.287, "its_metals": "In at 1.76 Å (4 O), In at 2.02 Å (6 O)", "Bader_charge_e": -0.39}]}, "search": "42 relaxations at neighbouring places, 19 NEBs and 26 saddles", "ionising": "It can give electrons to the conduction band, as it becomes a hydroxyl. In r²SCAN the lowest such way found has its top 0.54 eV over the start. That is only an upper bound, and has no rate, since the band lies well over its true edge at this k-point.", "hops": [{"hop": "H moves among the metals", "saddles_on_the_way": 1, "H_moves_Å": [2.99], "film's_change": {"furthest_move": "O by 1.10 Å", "move_over_0.5_Å": "3 O", "bonds_broken": "2 In–O", "bonds_made": "1 In–O"}, "saddle": {"its_unstable_mode_moves_most": "H", "hydrogen": [{"nearest_O_Å": 2.318, "its_metals": "In at 1.73 Å (4 O)", "Bader_charge_e": -0.32}], "atoms_within_3.5_Å_of_the_moving_H_xyz": "H 0.00 0.00 0.00; In -0.17 -1.71 -0.25; O 0.16 1.86 -1.37; O -2.42 0.70 -0.73; O 0.92 -1.47 -2.10; O -1.52 1.81 1.39; O -1.97 -1.73 1.01; O 1.45 1.72 1.82; Sb -1.55 2.42 -0.56; In 0.01 0.34 -2.94; O 1.20 -2.47 1.11; O -0.30 -0.18 3.05; In -3.31 0.05 1.04; In 1.44 -1.35 2.87; Sb -0.18 1.83 2.96", "imaginary_wavenumber_cm⁻¹": 61}, "end": {"hydrogen_is": "H on metal", "hydrogen": [{"nearest_O_Å": 2.522, "its_metals": "In at 1.89 Å (4 O), In at 2.04 Å (5 O)", "Bader_charge_e": -0.42}]}, "end_over_the_start_eV": {"r²SCAN": 0.29, "HSE06": 0.36, "DD-PBE0": 0.36, "HISS": 0.5, "HSE06, relaxed": 0.36}, "barrier_eV": {"r²SCAN": 0.46, "HSE06": 0.52, "DD-PBE0": 0.52, "HISS": 0.62}, "barrier's_range_across_methods": {"eV": 0.16, "percent_of_their_mean": 31}, "zero-point_change_eV": -0.04, "rates": {"100 °C": {"prefactor_THz": 22.0, "log10_of_the_rate_per_second": {"r²SCAN": 7.2, "HSE06": 6.4, "DD-PBE0": 6.4, "HISS": 5.0}, "range_in_decades": 2.2, "H's_rate_over_D's": 1.1}, "250 °C": {"prefactor_THz": 18.0, "log10_of_the_rate_per_second": {"r²SCAN": 8.9, "HSE06": 8.3, "DD-PBE0": 8.3, "HISS": 7.3}, "range_in_decades": 1.6, "H's_rate_over_D's": 1.1}, "400 °C": {"prefactor_THz": 17.0, "log10_of_the_rate_per_second": {"r²SCAN": 9.8, "HSE06": 9.4, "DD-PBE0": 9.4, "HISS": 8.6}, "range_in_decades": 1.2, "H's_rate_over_D's": 1.1}}, "notes": ["At the saddle, a run in relaxed HSE06 failed."]}, {"hop": "H moves among the metals", "saddles_on_the_way": 3, "H_moves_Å": [3.56], "film's_change": {"furthest_move": "O by 1.52 Å", "move_over_0.5_Å": "8 O, 2 In and 1 Sb", "bonds_broken": "8 In–O and 1 Sb–O", "bonds_made": "6 In–O and 1 Sb–O"}, "saddle": {"its_unstable_mode_moves_most": "H", "hydrogen": [{"nearest_O_Å": 1.962, "its_metals": "In at 1.77 Å (4 O), In at 2.39 Å (5 O)", "Bader_charge_e": -0.32}], "atoms_within_3.5_Å_of_the_moving_H_xyz": "H 0.00 0.00 0.00; In 1.66 0.30 0.53; O -0.24 -1.31 -1.44; O 0.07 0.24 2.33; In -1.10 -1.39 1.61; In -1.83 1.77 -1.16; O 1.54 2.35 -0.17; O -2.64 0.99 0.62; O 2.04 -2.30 -0.13; In -1.36 1.88 2.10; O 2.90 0.23 -1.31; O -1.06 3.07 0.38; Sb 0.47 -3.08 -1.12; O -0.60 -3.29 0.50; O -0.26 2.29 -2.49; O -2.85 -1.78 0.54", "imaginary_wavenumber_cm⁻¹": 157}, "end": {"hydrogen_is": "H on metal", "hydrogen": [{"nearest_O_Å": 2.322, "its_metals": "In at 1.80 Å (4 O)", "Bader_charge_e": -0.39}]}, "end_over_the_start_eV": {"r²SCAN": -0.08, "HSE06": -0.04, "DD-PBE0": -0.05, "HISS": -0.1, "HSE06, relaxed": -0.04}, "barrier_eV": {"r²SCAN": 0.55, "HSE06": 0.57, "DD-PBE0": 0.57, "HISS": 0.53, "HSE06, relaxed": 0.56}, "barrier's_range_across_methods": {"eV": 0.04, "percent_of_their_mean": 8}, "zero-point_change_eV": -0.05, "other_saddles_that_slow_it": [{"over_r²SCAN's_highest_eV": {"r²SCAN": -0.02, "HSE06": -0.02, "DD-PBE0": -0.02, "HISS": -0.03}, "imaginary_wavenumber_cm⁻¹": 154, "zero-point_change_eV": -0.02, "prefactor_THz": {"100 °C": 70.0, "250 °C": 72.0, "400 °C": 74.0}}], "rates": {"100 °C": {"prefactor_THz": 130.0, "log10_of_the_rate_per_second": {"r²SCAN": 6.4, "HSE06": 6.1, "DD-PBE0": 6.1, "HISS": 6.7, "HSE06, relaxed": 6.3}, "range_in_decades": 0.6, "H's_rate_over_D's": 1.3}, "250 °C": {"prefactor_THz": 100.0, "log10_of_the_rate_per_second": {"r²SCAN": 8.4, "HSE06": 8.2, "DD-PBE0": 8.2, "HISS": 8.7, "HSE06, relaxed": 8.4}, "range_in_decades": 0.5, "H's_rate_over_D's": 1.3}, "400 °C": {"prefactor_THz": 92.0, "log10_of_the_rate_per_second": {"r²SCAN": 9.6, "HSE06": 9.4, "DD-PBE0": 9.4, "HISS": 9.8, "HSE06, relaxed": 9.5}, "range_in_decades": 0.4, "H's_rate_over_D's": 1.2}}, "notes": ["Its rates, and H's over D's (in r²SCAN), count the other saddle given too, while the barrier and the prefactor beside them are those of r²SCAN's highest alone. A height over it is from single points at both saddles, as the search left them, with spin tested only at a narrow gap. Relaxed HSE06 takes HSE06's."]}]}], "note_on_the_runs": "A run of rough relaxations has up to four, with the time of all and the steps of the longest.", "run_times": ["rough r²SCAN relaxations of a search, in our DFT code, 16 runs (161 atoms): 143 to 1,768 s each on 4 vCPUs (AMD EPYC, Intel Xeon).", "rough r²SCAN bands, with their saddles and descents, in our DFT code, 58 runs (161 atoms): 209 to 10,679 s each on 4 vCPUs (AMD EPYC, Intel Xeon).", "r²SCAN saddle search and single point, in our DFT code, 6 runs (161 atoms): 193 to 692 s each on 8 vCPUs (AMD EPYC, Intel Xeon).", "single points in HSE06, DD-PBE0, HISS, with the search for lower states, in our DFT code, 10 runs (161 atoms): 585 to 1,262 s each on 16 vCPUs (AMD EPYC, Intel Xeon).", "HSE06 saddle search and single point, in our DFT code, 4 runs (161 atoms): 588 to 657 s each on 16 vCPUs (AMD EPYC).", "r²SCAN relaxation and single point, in our DFT code, 5 runs (161 atoms): 252 to 301 s each on 8 vCPUs (AMD EPYC, Intel Xeon).", "HSE06 relaxation and single point, in our DFT code, 5 runs (161 atoms): 390 to 908 s each on 16 vCPUs (AMD EPYC, Intel Xeon).", "the whole cell's rough r²SCAN force constants, by finite differences, in our DFT code, 8 runs (161 atoms): 182 to 225 s each on one H100.", "single points in r²SCAN, HSE06, DD-PBE0, HISS, with the search for lower states, in our DFT code, 2 runs (161 atoms): 38 to 43 s each on one H100."]}